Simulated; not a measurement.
{"material": "amorphous Ti₀.₉Y₀.₁O₁.₉₅ on Si", "family": "amorphous insulators on silicon, germanium and other cubic channels", "design": {"channel": "Si", "host": "Ti", "guest": "Y", "share": 0.1, "nitrogen": 0}, "what": "one periodic stack of amorphous Ti₀.₉Y₀.₁O₁.₉₅ and Si(001), with two interfaces", "formula": "Ti35Y4O92Si88", "method": "A stack is periodic, with two abrupt interfaces on Si(001), and has no native oxide, interlayer, hydrogen or fixed charge. The insulator has just enough extra anions to take the electrons of the faces' cut bonds. The insulator was melted and quenched between the faces by the learned potential PET-MAD, with every mass set to 25 u, under restraints that keep the channel whole, its back bonds free of anions, the anions apart and the film unpolarised. Then r²SCAN relaxed it for up to about eight steps at one k-point, with the channel's inner planes held, and lined up the two sides by the potentials at their atoms. The insulator's edges are medians over 6 cells of the glass alone, which PET-MAD quenched and r²SCAN relaxed. They are from PBE0 with 1/ε∞ of exact exchange, in one snapshot of PET-MAD's zero-point and 300 K vibrations. The channel's edges are HSE06's at r²SCAN's lattice, with the valence edge raised as spin–orbit coupling raises r²SCAN's. The code is our DFT code, but for the channel's lattice and spin–orbit shift and the glass's ε∞, which are VASP's.", "check_against_measurements": {"summary": "This method failed its check, against internal photoemission from one group on 12 channels and photoemission from seven groups on silicon. Between channels, a change in the insulator's conduction edge over the channel's valence edge was 0.68 eV off (root mean square), where 0.5 was allowed and predicting no change gives 0.70. A change of insulator was 0.69 eV off for electrons, against 0.64, and 0.87 for holes, against 0.92. Without silica, both were about twice as far off as predicting no change. Against internal photoemission, the conduction edges of insulators other than silica lay 0.5 eV too low on silicon, on average, and 0.5 eV too high on germanium. Barriers for holes were 0.7 eV too high on average, and Al₂O₃'s and HfO₂'s on silicon 0.9 to 2.3 eV too high. Nine of the alloy channels weren't compared, SiGe among them. The channel's gap, which the barrier for electrons subtracts, is unchecked, as are the density, the permittivity and the bonds.", "properties": {}}, "caveats": ["The potential feels no long-range field, and it sets where the ions near the interface end up, and so the interface's dipole. Melting eight pairs again in r²SCAN moved their mean barriers by up to 0.7 eV, and the standard errors leave that out.", "A stack has a gap if r²SCAN gives it over 0.3 eV at its one k-point. The others are averaged in, and the mean is unsound if they are the majority.", "By our own rule, a cell is partly crystallised if its cations' strongest Bragg peak is over half a perfect crystal's. Glassy ones have 0.15 to 0.4 of it, and some lie between.", "The hybrid's gaps of these glasses can miss those of real films by about 2 eV either way. Silica's is 9.9 eV against a measured 8.9 (Afanas'ev and Stesmans, 2000)."], "against_photoemission": "This very pair wasn't compared. In the check's TiO₂ on Si, the barrier for holes is 1.13 eV above one group's measured value. This design may miss by another amount.", "this_stack": {"electron_barrier_ev": 0.066, "hole_barrier_ev": 3.477, "r2scan_gap_at_one_k_point_ev": 0.381}, "mean_of_all_stacks": {"electron_barrier_ev": 0.169, "hole_barrier_ev": 3.373, "percent_with_a_gap": 70.0}, "partly_crystallised": false, "strongest_bragg_peak_of_the_cations": 0.333, "mean_atom_of_the_channel_faces": {"bonds_to_insulator_anions": 2.0, "bonds_to_insulator_cations": 0.0, "bonds_along_the_face": 0.0, "share_with_under_four_bonds": 0.0}, "largest_force_left_ev_angstrom": 0.193, "quench_ps": 14.1, "structure_from_learned_potential": {"lattice_angstrom": [[10.88, 0.0, 0.0], [0.0, 10.88, 0.0], [0.0, 0.0, 30.802]], "sites_fractional": [["Si", 0.9803, 0.9836, 0.4435], ["Si", 0.2766, 0.2666, 0.4455], ["Si", 0.0182, 0.5372, 0.4447], ["Si", 0.2241, 0.7366, 0.4319], ["Si", 0.5191, 0.0267, 0.4474], ["Si", 0.728, 0.233, 0.4424], ["Si", 0.481, 0.4762, 0.4427], ["Si", 0.772, 0.778, 0.445], ["Si", 0.1236, 0.3769, 0.404], ["Si", 0.3762, 0.1246, 0.3993], ["Si", 0.1122, 0.879, 0.3934], ["Si", 0.3738, 0.6181, 0.397], ["Si", 0.6221, 0.3725, 0.3972], ["Si", 0.8711, 0.1244, 0.399], ["Si", 0.6229, 0.8794, 0.4016], ["Si", 0.8715, 0.6307, 0.3992], ["Si", 0.0, 0.2518, 0.3564], ["Si", 0.2503, 0.0014, 0.354], ["Si", 0.9941, 0.7478, 0.3515], ["Si", 0.246, 0.4949, 0.354], ["Si", 0.4982, 0.2483, 0.353], ["Si", 0.7482, 0.9989, 0.3542], ["Si", 0.5007, 0.7507, 0.3556], ["Si", 0.7494, 0.5, 0.3548], ["Si", 0.125, 0.125, 0.3091], ["Si", 0.375, 0.375, 0.3091], ["Si", 0.125, 0.625, 0.3091], ["Si", 0.375, 0.875, 0.3091], ["Si", 0.625, 0.125, 0.3091], ["Si", 0.875, 0.375, 0.3091], ["Si", 0.625, 0.625, 0.3091], ["Si", 0.875, 0.875, 0.3091], ["Si", 0.0, 0.0, 0.2649], ["Si", 0.25, 0.25, 0.2649], ["Si", 0.0, 0.5, 0.2649], ["Si", 0.25, 0.75, 0.2649], ["Si", 0.5, 0.0, 0.2649], ["Si", 0.75, 0.25, 0.2649], ["Si", 0.5, 0.5, 0.2649], ["Si", 0.75, 0.75, 0.2649], ["Si", 0.125, 0.375, 0.2208], ["Si", 0.375, 0.125, 0.2208], ["Si", 0.125, 0.875, 0.2208], ["Si", 0.375, 0.625, 0.2208], ["Si", 0.625, 0.375, 0.2208], ["Si", 0.875, 0.125, 0.2208], ["Si", 0.625, 0.875, 0.2208], ["Si", 0.875, 0.625, 0.2208], ["Si", 0.0, 0.25, 0.1766], ["Si", 0.25, 0.0, 0.1766], ["Si", 0.0, 0.75, 0.1766], ["Si", 0.25, 0.5, 0.1766], ["Si", 0.5, 0.25, 0.1766], ["Si", 0.75, 0.0, 0.1766], ["Si", 0.5, 0.75, 0.1766], ["Si", 0.75, 0.5, 0.1766], ["Si", 0.125, 0.125, 0.1325], ["Si", 0.375, 0.375, 0.1325], ["Si", 0.125, 0.625, 0.1325], ["Si", 0.375, 0.875, 0.1325], ["Si", 0.625, 0.125, 0.1325], ["Si", 0.875, 0.375, 0.1325], ["Si", 0.625, 0.625, 0.1325], ["Si", 0.875, 0.875, 0.1325], ["Si", 0.0015, 0.9937, 0.0873], ["Si", 0.2527, 0.2493, 0.0874], ["Si", 0.9937, 0.5008, 0.0883], ["Si", 0.2536, 0.7514, 0.0886], ["Si", 0.4996, 0.998, 0.0865], ["Si", 0.7524, 0.2491, 0.0863], ["Si", 0.5047, 0.4925, 0.0874], ["Si", 0.7547, 0.7491, 0.0864], ["Si", 0.1146, 0.3702, 0.0466], ["Si", 0.3794, 0.1274, 0.041], ["Si", 0.1314, 0.8716, 0.042], ["Si", 0.3782, 0.6221, 0.0466], ["Si", 0.6294, 0.3713, 0.039], ["Si", 0.8729, 0.1142, 0.043], ["Si", 0.6263, 0.8704, 0.0422], ["Si", 0.8785, 0.6237, 0.0395], ["Si", 0.0178, 0.2201, 0.001], ["Si", 0.2325, 0.022, 0.9982], ["Si", 0.0352, 0.7221, 0.9968], ["Si", 0.2296, 0.5119, 0.008], ["Si", 0.5264, 0.2239, 0.9932], ["Si", 0.7306, 0.0108, 0.9958], ["Si", 0.5224, 0.7198, 0.0004], ["Si", 0.7338, 0.518, 0.9937], ["O", 0.0248, 0.0109, 0.5727], ["O", 0.0017, 0.1454, 0.6458], ["O", 0.4712, 0.7419, 0.5239], ["Y", 0.4168, 0.0506, 0.6214], ["O", 0.0251, 0.5914, 0.7836], ["Ti", 0.8631, 0.3393, 0.9149], ["O", 0.9836, 0.482, 0.6917], ["O", 0.3177, 0.1312, 0.7786], ["O", 0.9452, 0.2262, 0.7437], ["O", 0.0642, 0.62, 0.8698], ["Ti", 0.1786, 0.3687, 0.5716], ["O", 0.3498, 0.2333, 0.6536], ["O", 0.6864, 0.8218, 0.716], ["O", 0.6067, 0.6294, 0.6639], ["O", 0.5339, 0.6433, 0.7517], ["O", 0.0423, 0.5088, 0.5785], ["O", 0.5484, 0.2058, 0.6058], ["Y", 0.9147, 0.4344, 0.7531], ["O", 0.9966, 0.7651, 0.5719], ["Ti", 0.9424, 0.7722, 0.6374], ["Y", 0.8717, 0.3791, 0.5376], ["O", 0.2124, 0.7432, 0.5421], ["Ti", 0.1039, 0.9905, 0.8398], ["Ti", 0.2444, 0.8774, 0.6761], ["O", 0.8439, 0.9147, 0.6332], ["O", 0.1809, 0.2185, 0.7106], ["O", 0.7161, 0.9925, 0.8524], ["O", 0.052, 0.275, 0.5401], ["Ti", 0.4491, 0.3519, 0.6244], ["Ti", 0.7774, 0.1792, 0.7369], ["O", 0.791, 0.301, 0.4824], ["O", 0.2841, 0.6849, 0.776], ["O", 0.3851, 0.7699, 0.6918], ["O", 0.8036, 0.1755, 0.5772], ["O", 0.7558, 0.1357, 0.6595], ["Ti", 0.3531, 0.372, 0.9226], ["O", 0.9863, 0.7884, 0.9529], ["O", 0.2862, 0.9709, 0.9529], ["O", 0.6055, 0.6989, 0.5898], ["O", 0.0477, 0.043, 0.4853], ["O", 0.8768, 0.7902, 0.7782], ["Ti", 0.1349, 0.3376, 0.852], ["O", 0.3079, 0.4207, 0.9779], ["O", 0.3841, 0.8436, 0.6126], ["O", 0.0007, 0.9881, 0.8854], ["O", 0.787, 0.9521, 0.9515], ["O", 0.625, 0.1306, 0.4576], ["Ti", 0.6079, 0.6425, 0.5247], ["Ti", 0.7146, 0.9604, 0.6874], ["O", 0.1402, 0.1697, 0.8314], ["O", 0.2925, 0.8289, 0.4645], ["O", 0.2406, 0.199, 0.4907], ["O", 0.9698, 0.522, 0.4951], ["O", 0.1491, 0.8848, 0.7207], ["Ti", 0.4161, 0.7545, 0.7512], ["O", 0.7416, 0.3313, 0.7196], ["O", 0.9489, 0.7838, 0.695], ["O", 0.1244, 0.6457, 0.4592], ["Ti", 0.6805, 0.1507, 0.8467], ["O", 0.7418, 0.2468, 0.8909], ["O", 0.8617, 0.6196, 0.6304], ["Ti", 0.3378, 0.1294, 0.8382], ["Ti", 0.1321, 0.859, 0.5779], ["O", 0.1246, 0.3605, 0.6315], ["Ti", 0.7105, 0.2489, 0.6212], ["O", 0.2604, 0.7354, 0.9022], ["O", 0.4537, 0.7817, 0.9597], ["O", 0.1369, 0.6135, 0.9836], ["O", 0.0907, 0.3546, 0.7897], ["Ti", 0.7164, 0.72, 0.7637], ["O", 0.8595, 0.003, 0.722], ["O", 0.6266, 0.6209, 0.9831], ["O", 0.7551, 0.5612, 0.7549], ["Ti", 0.9031, 0.0652, 0.6086], ["Y", 0.5915, 0.4737, 0.7128], ["Ti", 0.1896, 0.5445, 0.7792], ["Ti", 0.163, 0.1862, 0.6463], ["O", 0.3515, 0.4026, 0.5833], ["O", 0.6227, 0.4093, 0.6348], ["O", 0.5858, 0.9277, 0.6448], ["O", 0.1269, 0.125, 0.9862], ["O", 0.219, 0.1943, 0.5846], ["O", 0.091, 0.8307, 0.8205], ["O", 0.5457, 0.5311, 0.4856], ["Ti", 0.1041, 0.6064, 0.5318], ["O", 0.6288, 0.116, 0.9828], ["O", 0.7105, 0.5198, 0.5563], ["O", 0.3897, 0.5139, 0.9003], ["O", 0.9497, 0.2632, 0.9566], ["O", 0.4676, 0.2804, 0.7354], ["O", 0.2493, 0.9758, 0.5469], ["Ti", 0.9739, 0.8904, 0.7426], ["O", 0.7177, 0.722, 0.4901], ["O", 0.4641, 0.9806, 0.4935], ["O", 0.5136, 0.1054, 0.8338], ["O", 0.2354, 0.4855, 0.8329], ["Ti", 0.5728, 0.9103, 0.8322], ["O", 0.4856, 0.8718, 0.8774], ["Ti", 0.3582, 0.8598, 0.5165], ["O", 0.6287, 0.0709, 0.7268], ["Ti", 0.8987, 0.8785, 0.9135], ["O", 0.2084, 0.4879, 0.5252], ["O", 0.3906, 0.0134, 0.6982], ["O", 0.045, 0.0284, 0.7795], ["Ti", 0.3604, 0.8534, 0.918], ["O", 0.3134, 0.2661, 0.8715], ["O", 0.8677, 0.7712, 0.8707], ["Ti", 0.9752, 0.4619, 0.6361], ["Ti", 0.9832, 0.7112, 0.8304], ["O", 0.8796, 0.8776, 0.4582], ["O", 0.6461, 0.7708, 0.814], ["O", 0.3804, 0.3712, 0.4563], ["Ti", 0.3308, 0.3287, 0.709], ["O", 0.9724, 0.3521, 0.8697], ["O", 0.2683, 0.988, 0.8591], ["O", 0.2209, 0.0204, 0.6422], ["O", 0.1754, 0.4192, 0.9078], ["Ti", 0.1382, 0.1206, 0.5298], ["Ti", 0.4552, 0.0718, 0.745], ["Ti", 0.6976, 0.5678, 0.6156], ["O", 0.4685, 0.9126, 0.7763], ["O", 0.4787, 0.2724, 0.9465], ["Ti", 0.0988, 0.1914, 0.7651], ["O", 0.2502, 0.457, 0.7353], ["Ti", 0.5163, 0.7745, 0.6386], ["Ti", 0.2216, 0.5747, 0.8866], ["O", 0.414, 0.4458, 0.6741], ["O", 0.7912, 0.4638, 0.9484], ["O", 0.8451, 0.3766, 0.6159], ["O", 0.125, 0.8019, 0.637], ["O", 0.7436, 0.198, 0.7952]]}, "structure_after_r2scan": {"lattice_angstrom": [[10.88, 0.0, 0.0], [0.0, 10.88, 0.0], [0.0, 0.0, 30.802]], "sites_fractional": [["Si", 0.98, 0.9902, 0.4412], ["Si", 0.2773, 0.2731, 0.4444], ["Si", 0.0198, 0.54, 0.4425], ["Si", 0.2354, 0.7384, 0.4361], ["Si", 0.5195, 0.0271, 0.4469], ["Si", 0.726, 0.2327, 0.4419], ["Si", 0.4784, 0.4808, 0.4399], ["Si", 0.7773, 0.7849, 0.4395], ["Si", 0.1237, 0.3792, 0.4034], ["Si", 0.3767, 0.1276, 0.4], ["Si", 0.1231, 0.8829, 0.3969], ["Si", 0.3731, 0.6218, 0.3957], ["Si", 0.6232, 0.3751, 0.3975], ["Si", 0.8698, 0.1282, 0.3979], ["Si", 0.6221, 0.8831, 0.4001], ["Si", 0.8755, 0.6336, 0.3971], ["Si", 0.0006, 0.253, 0.3555], ["Si", 0.2532, 0.0037, 0.3539], ["Si", 0.0024, 0.7536, 0.3522], ["Si", 0.246, 0.4966, 0.3534], ["Si", 0.4996, 0.2497, 0.3531], ["Si", 0.7488, 0.0011, 0.3532], ["Si", 0.5016, 0.7521, 0.3545], ["Si", 0.7506, 0.501, 0.3541], ["Si", 0.125, 0.125, 0.3091], ["Si", 0.375, 0.375, 0.3091], ["Si", 0.125, 0.625, 0.3091], ["Si", 0.375, 0.875, 0.3091], ["Si", 0.625, 0.125, 0.3091], ["Si", 0.875, 0.375, 0.3091], ["Si", 0.625, 0.625, 0.3091], ["Si", 0.875, 0.875, 0.3091], ["Si", 0.0, 0.0, 0.2649], ["Si", 0.25, 0.25, 0.2649], ["Si", 0.0, 0.5, 0.2649], ["Si", 0.25, 0.75, 0.2649], ["Si", 0.5, 0.0, 0.2649], ["Si", 0.75, 0.25, 0.2649], ["Si", 0.5, 0.5, 0.2649], ["Si", 0.75, 0.75, 0.2649], ["Si", 0.125, 0.375, 0.2208], ["Si", 0.375, 0.125, 0.2208], ["Si", 0.125, 0.875, 0.2208], ["Si", 0.375, 0.625, 0.2208], ["Si", 0.625, 0.375, 0.2208], ["Si", 0.875, 0.125, 0.2208], ["Si", 0.625, 0.875, 0.2208], ["Si", 0.875, 0.625, 0.2208], ["Si", 0.0, 0.25, 0.1766], ["Si", 0.25, 0.0, 0.1766], ["Si", 0.0, 0.75, 0.1766], ["Si", 0.25, 0.5, 0.1766], ["Si", 0.5, 0.25, 0.1766], ["Si", 0.75, 0.0, 0.1766], ["Si", 0.5, 0.75, 0.1766], ["Si", 0.75, 0.5, 0.1766], ["Si", 0.125, 0.125, 0.1325], ["Si", 0.375, 0.375, 0.1325], ["Si", 0.125, 0.625, 0.1325], ["Si", 0.375, 0.875, 0.1325], ["Si", 0.625, 0.125, 0.1325], ["Si", 0.875, 0.375, 0.1325], ["Si", 0.625, 0.625, 0.1325], ["Si", 0.875, 0.875, 0.1325], ["Si", 0.0002, 0.9953, 0.0878], ["Si", 0.2518, 0.2496, 0.0874], ["Si", 0.9954, 0.499, 0.0883], ["Si", 0.2535, 0.7515, 0.089], ["Si", 0.4993, 0.9985, 0.0871], ["Si", 0.7521, 0.248, 0.0866], ["Si", 0.5041, 0.4931, 0.0877], ["Si", 0.7551, 0.7484, 0.0874], ["Si", 0.1143, 0.3687, 0.0453], ["Si", 0.3784, 0.1269, 0.0412], ["Si", 0.1297, 0.8735, 0.0435], ["Si", 0.3779, 0.6229, 0.0469], ["Si", 0.6275, 0.3692, 0.0399], ["Si", 0.8711, 0.1132, 0.0426], ["Si", 0.6274, 0.871, 0.0439], ["Si", 0.8772, 0.6226, 0.0407], ["Si", 0.0138, 0.2191, 0.0003], ["Si", 0.2289, 0.0232, 0.0], ["Si", 0.0337, 0.7232, 0.0002], ["Si", 0.2294, 0.5142, 0.0085], ["Si", 0.5263, 0.2221, 0.9943], ["Si", 0.7284, 0.0081, 0.9962], ["Si", 0.5265, 0.7203, 0.0031], ["Si", 0.7322, 0.5158, 0.9963], ["O", 0.0155, 0.0364, 0.5731], ["O", 0.9954, 0.1664, 0.6464], ["O", 0.4871, 0.7431, 0.5419], ["Y", 0.423, 0.0711, 0.6275], ["O", 0.0073, 0.6032, 0.7794], ["Ti", 0.8526, 0.3399, 0.9154], ["O", 0.9781, 0.4858, 0.6909], ["O", 0.2777, 0.1309, 0.7801], ["O", 0.9253, 0.2454, 0.738], ["O", 0.1045, 0.6486, 0.8521], ["Ti", 0.178, 0.3748, 0.5701], ["O", 0.3406, 0.2576, 0.6548], ["O", 0.6805, 0.83, 0.714], ["O", 0.5788, 0.6683, 0.6402], ["O", 0.5163, 0.6734, 0.7437], ["O", 0.0419, 0.5259, 0.5757], ["O", 0.5481, 0.2323, 0.6122], ["Y", 0.8961, 0.4486, 0.7514], ["O", 0.9695, 0.8019, 0.5797], ["Ti", 0.9364, 0.7984, 0.6431], ["Y", 0.8718, 0.3827, 0.5353], ["O", 0.1914, 0.7446, 0.5503], ["Ti", 0.0777, 0.0068, 0.8395], ["Ti", 0.2126, 0.9223, 0.6847], ["O", 0.8389, 0.9405, 0.6391], ["O", 0.1673, 0.2413, 0.7099], ["O", 0.6987, 0.0164, 0.8393], ["O", 0.0498, 0.2878, 0.5394], ["Ti", 0.4469, 0.3756, 0.627], ["Ti", 0.7603, 0.2044, 0.7299], ["O", 0.7892, 0.2994, 0.4825], ["O", 0.2803, 0.6884, 0.7883], ["O", 0.3082, 0.7944, 0.7047], ["O", 0.7954, 0.1995, 0.5813], ["O", 0.7496, 0.1576, 0.6632], ["Ti", 0.3551, 0.372, 0.9226], ["O", 0.9874, 0.7861, 0.9547], ["O", 0.2838, 0.9697, 0.9545], ["O", 0.6915, 0.7426, 0.577], ["O", 0.0357, 0.0585, 0.4838], ["O", 0.8499, 0.8041, 0.7809], ["Ti", 0.1255, 0.3478, 0.8548], ["O", 0.3088, 0.4319, 0.9751], ["O", 0.4063, 0.901, 0.5895], ["O", 0.9878, 0.9866, 0.8877], ["O", 0.7811, 0.9442, 0.9514], ["O", 0.6245, 0.13, 0.4589], ["Ti", 0.6174, 0.649, 0.5193], ["Ti", 0.6979, 0.9734, 0.6877], ["O", 0.1211, 0.1818, 0.8349], ["O", 0.3092, 0.7965, 0.4766], ["O", 0.2386, 0.2055, 0.4897], ["O", 0.9704, 0.5225, 0.4928], ["O", 0.1104, 0.9714, 0.7239], ["Ti", 0.3887, 0.7712, 0.7548], ["O", 0.721, 0.3579, 0.7113], ["O", 0.9499, 0.8079, 0.7016], ["O", 0.1271, 0.6462, 0.4588], ["Ti", 0.6612, 0.1757, 0.8388], ["O", 0.7335, 0.2558, 0.8848], ["O", 0.8627, 0.6382, 0.6347], ["Ti", 0.3125, 0.133, 0.8383], ["Ti", 0.1134, 0.8746, 0.5793], ["O", 0.121, 0.3759, 0.6294], ["Ti", 0.7097, 0.2784, 0.6258], ["O", 0.2767, 0.7297, 0.906], ["O", 0.4696, 0.7888, 0.9608], ["O", 0.1348, 0.6164, 0.9868], ["O", 0.0658, 0.361, 0.7907], ["Ti", 0.6974, 0.739, 0.7651], ["O", 0.8336, 0.0209, 0.7253], ["O", 0.6268, 0.6196, 0.9849], ["O", 0.7391, 0.5824, 0.7524], ["Ti", 0.8965, 0.0851, 0.6101], ["Y", 0.5952, 0.5298, 0.7016], ["Ti", 0.1751, 0.5561, 0.7838], ["Ti", 0.1583, 0.2044, 0.6458], ["O", 0.3486, 0.4246, 0.5871], ["O", 0.6224, 0.4439, 0.6324], ["O", 0.5886, 0.9401, 0.6386], ["O", 0.1246, 0.1254, 0.9857], ["O", 0.22, 0.2094, 0.583], ["O", 0.062, 0.8613, 0.8061], ["O", 0.5375, 0.5488, 0.4822], ["Ti", 0.1114, 0.6048, 0.528], ["O", 0.6283, 0.1147, 0.9824], ["O", 0.7077, 0.5259, 0.5515], ["O", 0.4026, 0.5039, 0.8933], ["O", 0.9432, 0.2576, 0.955], ["O", 0.4333, 0.2668, 0.7406], ["O", 0.224, 0.9784, 0.5399], ["Ti", 0.9511, 0.9176, 0.749], ["O", 0.7194, 0.7281, 0.4841], ["O", 0.4642, 0.9776, 0.494], ["O", 0.4906, 0.1271, 0.8279], ["O", 0.2378, 0.4663, 0.8298], ["Ti", 0.5531, 0.9293, 0.8303], ["O", 0.475, 0.9092, 0.8797], ["Ti", 0.3645, 0.8736, 0.5252], ["O", 0.6049, 0.0836, 0.724], ["Ti", 0.8964, 0.8688, 0.9158], ["O", 0.2157, 0.487, 0.5228], ["O", 0.3717, 0.028, 0.6994], ["O", 0.9923, 0.0664, 0.7873], ["Ti", 0.3674, 0.8567, 0.9223], ["O", 0.2903, 0.2625, 0.8777], ["O", 0.8743, 0.7595, 0.8717], ["Ti", 0.9773, 0.4814, 0.635], ["Ti", 0.9798, 0.7243, 0.8255], ["O", 0.8821, 0.8826, 0.4563], ["O", 0.6153, 0.7818, 0.815], ["O", 0.3814, 0.3762, 0.4567], ["Ti", 0.3169, 0.3453, 0.7112], ["O", 0.9669, 0.376, 0.8737], ["O", 0.2424, 0.9918, 0.8565], ["O", 0.2198, 0.0423, 0.6396], ["O", 0.1767, 0.4466, 0.9067], ["Ti", 0.132, 0.1279, 0.527], ["Ti", 0.434, 0.0919, 0.747], ["Ti", 0.7149, 0.591, 0.6073], ["O", 0.4448, 0.9283, 0.7782], ["O", 0.4773, 0.2731, 0.9475], ["Ti", 0.0781, 0.2055, 0.7654], ["O", 0.2391, 0.4747, 0.7389], ["Ti", 0.5486, 0.8014, 0.603], ["Ti", 0.2476, 0.5786, 0.881], ["O", 0.4189, 0.459, 0.6801], ["O", 0.7859, 0.4611, 0.95], ["O", 0.842, 0.4066, 0.6135], ["O", 0.1126, 0.8358, 0.6404], ["O", 0.7188, 0.2353, 0.7886]]}, "definitions": "The barrier for holes is the channel's valence edge less the insulator's, and that for electrons is the insulator's conduction edge less the channel's. By our own rule, the glass's valence edge passes over one filled level for every 20 anions, which in oxides usually puts it 0.2 to 0.7 eV under the highest, and with nitrogen can put it further. Its conduction edge passes over up to as many empty levels that are spread over fewer than ten atoms.", "run_times": ["r²SCAN and HSE06 on the channel's crystal in our DFT code (8 atoms): 26 s on 16 vCPUs (Intel Xeon).", "melt, quench and vibrations of the glass with PET-MAD, 6 runs (106 atoms): 1,101 to 1,842 s each on 4 vCPUs (AMD EPYC, Intel Xeon).", "r²SCAN relaxation of the glass in our DFT code, 6 runs (106 atoms): 194 to 820 s each on 16 vCPUs (Intel Xeon).", "levels of the glass in our DFT code, once with HSE06 and twice with dielectric-dependent PBE0, 6 runs (106 atoms): 251 to 844 s each on 16 vCPUs (AMD EPYC, Intel Xeon).", "melt and quench of the insulator on the channel with PET-MAD, 10 runs (219 atoms): 525 to 1,972 s each on 16 vCPUs (AMD EPYC, Intel Xeon).", "r²SCAN relaxation of the stack in our DFT code, 10 runs (219 atoms): 148 to 426 s each on 16 vCPUs (AMD EPYC, Intel Xeon)."]}